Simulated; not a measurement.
{"formula": "Ti8IrSn2", "space_group": "Immm", "property": "orbital make-up of the electronic states", "method": {"name": "r²SCAN, with Löwdin's projections of the states", "program": "our DFT code", "known_error": "In our tests on 61 crystals, our DFT code and VASP agreed within 0.05 eV on a centre and 1 point on a share nine times in ten, but another choice of orbitals often changes a share by 10 to 60% of itself, and typically moves a centre by 0.1 eV, or by 0.3 for an early metal's d and 0.7 for a metal's p."}, "notes": ["Our DFT code projects the states on free atoms' orbitals, made orthogonal by Löwdin's method, and our own script averages over energy, so counts and shares are approximate.", "A shell's centre is the mean energy of the middle 80% of its filled states, over all its element's atoms, and its marks are the means around their 10% and 90% points. Its count includes its share of the bonds, so a formally empty shell has one too.", "Energies are from the Fermi level, and states are counted down to −12 eV, or −17 for Ti 3d, Sn 5s and Sn 5p. A shell may have gaps between its marks, so its centre is a mean and needn't be a level. Weight in a distant band can pull a mark far out, and the centre too.", "Densities of states are of both spins, and are converged to about 5%, except beside narrow peaks and in dips. Those at the Fermi level are averaged over about 0.1 eV, so beside a steep edge they take in its tail.", "The rest of the states lies in shells that aren't named, such as most elements' outer s, or in no orbital, as between the atoms. Most metals' empty p shells aren't projected on, so their neighbours' counts and shares take in part of that weight.", "These states are calculated without spin–orbit coupling, which would split Ir 5d and Sn 5p.", "The remaining notes are on the crystal's structure and ground state.", "r²SCAN can give a metal moments that are too large, or that the real one lacks, and can choose the wrong order."], "structure": {"cell": {"a": 4.607, "b": 6.29, "c": 13.539}, "sites": [["Ti", "4g", 0, 0.2598, 0], ["Ti", "4i", 0, 0, 0.1705], ["Ti", "8l", 0, 0.2388, 0.363], ["Ir", "2b", 0, 0.5, 0.5], ["Sn", "4j", 0.5, 0, 0.3139]], "relaxed_in": "r²SCAN", "starting_structure": "a calculated one from the Alexandria database"}, "values": {"filled_shells": {"Ti 3d": {"electrons_per_atom": 3.0, "centre_eV": -1.51, "lower_mark_eV": -4.1, "upper_mark_eV": -0.3}, "Ir 5d": {"electrons_per_atom": 7.8, "centre_eV": -3.96, "lower_mark_eV": -4.5, "upper_mark_eV": -3.0}, "Sn 5s": {"electrons_per_atom": 1.4, "centre_eV": -8.43, "lower_mark_eV": -9.3, "upper_mark_eV": -5.9}, "Sn 5p": {"electrons_per_atom": 3.3, "centre_eV": -3.23, "lower_mark_eV": -4.8, "upper_mark_eV": -1.7}}, "states_at_the_fermi_level_per_eV_per_atom": 0.82, "mean_states_per_eV_per_atom_in_ranges_from_the_fermi_level": {"−1.5 to 0 eV": 1.0, "−0.3 to 0 eV": 0.92, "0 to 0.3 eV": 0.84, "0 to 1.5 eV": 1.17}, "shares_at_the_fermi_level_percent": {"Ti 3d": 87, "Sn 5p": 3, "Ir 5d": 2, "the rest": 8}, "states_at_the_fermi_level_per_eV_per_atom_of_its_element": {"Ti 3d": 0.99, "Ir 5d": 0.2, "Sn 5s": 0.016, "Sn 5p": 0.12}}, "ground_state": {"method": "r²SCAN", "program": "our DFT code", "energy_above_hull_meV_per_atom": 95, "magnetic_order": "antiferromagnetic"}, "notes_on_the_results": {"notes": ["Within 1.5 eV of the Fermi level the density of states, per eV and atom and averaged over about 0.1 eV, is highest (1.87) at the upper end of that range. Within 1.5 eV of the Fermi level it is lowest (0.64) at −1.30 eV."]}, "run_times": {"this_property": ["Our DFT code, r²SCAN single point with density of states (22 atoms, 144 k-points, 770-point k-mesh for the density of states, spin-polarised): 99 s on 16 vCPUs (AMD EPYC)."]}}